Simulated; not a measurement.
{"formula": "CrFe2C", "space_group": "Pnma", "property": "band gap", "method": {"name": "HSE06, without phonons or spin–orbit coupling", "program": "dft", "known_error": "In our tests HSE06 closed several narrow gaps, of up to 0.3 eV, and an optical one of 0.75 eV. A zero can also be false where the real crystal has a lower symmetry."}, "notes": ["The remaining notes are on the crystal's structure and ground state.", "r²SCAN puts the magnetic metals Cr, Fe and Co too low in energy beside many of their compounds, so one that has been made can seem unstable, most of all where that element is among its competing phases.", "r²SCAN can give a metal moments that are too large, or that the real one lacks, and can choose the wrong order."], "values": {"band_gap_eV": 0.0}, "structure": {"cell": {"a": 5.112, "b": 6.907, "c": 4.459}, "sites": [["Cr", "4c", 0.0304, 0.25, 0.1502], ["Fe", "8d", 0.1721, 0.0717, 0.6551], ["C", "4c", 0.373, 0.25, 0.9218]], "relaxed_in": "r²SCAN", "starting_structure": "a calculated one from the Open Quantum Materials Database"}, "ground_state": {"method": "r²SCAN", "program": "dft", "energy_above_hull_meV_per_atom": 193, "band_gap_eV": 0.0, "magnetic_order": "ferrimagnetic"}, "notes_on_the_results": {"notes": ["Neither spin has a gap at the Fermi level in HSE06."]}, "run_times": {"this_property": ["HSE06 single point with band energies (16 atoms, 96 k-points, bands at 15 k-points, spin-polarised): 1.9 min on 16 vCPUs (AMD EPYC).", "HSE06 single point (16 atoms, 96 k-points, spin-polarised): 86 s on 16 vCPUs (Intel Xeon).", "Together these used 53 vCPU-minutes."]}}